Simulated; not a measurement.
{"formula": "CaFe2Si3", "space_group": "Cmcm", "property": "magnetic ground state among collinear orders", "method": {"name": "r²SCAN", "program": "dft", "known_error": "On metals of V to Ni other than oxides and halides in our tests, it told rightly whether a magnet has a net moment or is an antiferromagnet in 82 of 96, made strong magnets' net moments 14% too large on average, and gave moments to 13 of 22 that have no magnetic order. Its competing phases and elements may have used any of our builds. Put on one zero, their energies agreed within 0.13 meV per atom in nine of ten, but about one magnetic run in fifty ended in another state."}, "notes": ["The moments are spins alone, and a site's is that within a sphere whose radius is about 0.4 of its atom's shortest bond.", "r²SCAN puts the magnetic metals Cr, Fe and Co too low in energy beside many of their compounds, so one that has been made can seem unstable, most of all where that element is among its competing phases.", "Plain r²SCAN's moments in the antiferromagnetic metals that we tested were about right where the measured ones are large, but 1 to 2 μB too high where those are about 2 μB or less. Plain r²SCAN also gives moments, small or large, to many metals that have no magnetic order."], "caution": "Some of these results are doubtful; see the notes after them.", "values": {"magnetic_order": "antiferromagnetic", "kind_of_order_is_decided_in_this_method": true, "net_moment_μB_per_formula_unit": 0.0, "site_moments_μB": {"Fe": [1.55, -1.55]}, "list_of_orders": [{"order": "the ground state's order (spins opposed in none of the Fe–Fe pairs at 2.44 Å, all at 3.85 Å and all at 3.87 Å)", "energy_meV_per_magnetic_atom": -36}, {"order": "spins opposed in none of the Fe–Fe pairs at 2.44 Å, all at 3.85 Å and none at 3.87 Å", "energy_meV_per_magnetic_atom": -30}, {"order": "spins opposed in none of the Fe–Fe pairs at 2.44 Å, half at 3.85 Å and none at 3.87 Å", "energy_meV_per_magnetic_atom": -19.7}, {"order": "spins opposed in none of the Fe–Fe pairs at 2.44 Å, half at 3.85 Å and all at 3.87 Å", "energy_meV_per_magnetic_atom": -11.3}, {"order": "parallel spins", "energy_meV_per_magnetic_atom": 0}, {"order": "spins opposed in all of the Fe–Fe pairs at 2.44 Å, all at 3.85 Å and all at 3.87 Å", "energy_meV_per_magnetic_atom": 191}]}, "structure": {"cell": {"a": 9.654, "b": 7.421, "c": 4.927}, "sites": [["Ca", "4c", 0, 0.1597, 0.25], ["Fe", "8e", 0.3008, 0, 0], ["Si", "4c", 0, 0.5741, 0.25], ["Si", "8g", 0.1929, 0.7771, 0.25]], "relaxed_in": "r²SCAN", "starting_structure": "a calculated one from the Alexandria database"}, "ground_state": {"method": "r²SCAN", "program": "dft", "energy_above_hull_meV_per_atom": 21}, "notes_on_the_results": {"notes": ["By their coarse meshes of k-points, the list's energies can be several meV off.", "Spins are parallel out to 2.46 Å, and opposed in all of the Fe–Fe pairs at 3.84 Å and in all at 4.56 Å. The spins form alternating (110) layers, 2.3 to 3.5 Å apart.", "This is the lowest state found from 23 collinear starts. The list's distances and energies, per Fe, are from rougher runs with fewer k-points, on the structure relaxed from parallel spins. With the two compared states relaxed and with the full k-points, this state lies 42 meV per Fe below parallel spins. The list leaves out further states, from −4.4 up."]}}